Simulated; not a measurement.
{"formula": "Ti9C2N4", "space_group": "P-3c1", "property": "electric field gradients and quadrupole couplings", "method": {"name": "r²SCAN", "program": "dft", "known_error": "In our tests on 74 crystals, 83 quadrupole couplings of various elements lay typically 10% from the measured ones, and within 25% four times in five, though small ones can be far off."}, "notes": ["The gradients are for atoms at rest. Vzz is the tensor's principal value of largest size. A coupling is the size of eQVzz/h, for the isotope's tabulated quadrupole moment Q (Stone, IAEA, INDC(NDS)-0833, 2021). A site's number counts its element's sites in the structure's order."], "caution": "Some of these results are doubtful; see the notes after them.", "structure": {"cell": {"a": 5.211, "c": 14.526}, "sites": [["Ti", "6f", 0.3257, 0, 0.25], ["Ti", "12g", 0.0112, 0.3493, 0.5839], ["C", "4c", 0, 0, 0.1584], ["N", "4d", "1/3", "2/3", 0.1735], ["N", "4d", "1/3", "2/3", 0.4927]], "relaxed_in": "r²SCAN", "starting_structure": "a calculated one from the Alexandria database"}, "values": {"sites": {"Ti1": {"Vzz_1e21_V_per_m2": 4.39, "asymmetry": 0.58, "isotope": "49Ti", "quadrupole_coupling_size_MHz": 26.2, "highest_NQR_line_MHz": 5.42}, "Ti2": {"Vzz_1e21_V_per_m2": 4.85, "asymmetry": 0.86, "isotope": "49Ti", "quadrupole_coupling_size_MHz": 29.0, "highest_NQR_line_MHz": 5.72}, "C": {"Vzz_1e21_V_per_m2": 0.43, "asymmetry": 0.0}, "N1": {"Vzz_1e21_V_per_m2": -0.24, "asymmetry": 0.0, "Vzz_axis": "along c", "isotope": "14N", "quadrupole_coupling_size_MHz": 0.117, "highest_NQR_line_MHz": 0.088}, "N2": {"Vzz_1e21_V_per_m2": -0.28, "asymmetry": 0.0, "Vzz_axis": "along c", "isotope": "14N", "quadrupole_coupling_size_MHz": 0.139, "highest_NQR_line_MHz": 0.104}}}, "ground_state": {"method": "r²SCAN", "program": "dft", "energy_above_hull_meV_per_atom": 104, "magnetic_order": "none"}, "notes_on_the_results": {"notes": ["By Löwdin's projections, N1's p orbital along the axis of Vzz holds 1.41 electrons, and the two across it 1.42 each on average; N2's p orbital along the axis of Vzz holds 1.42 electrons, and the two across it 1.43 each on average. These counts move charge from anions to cations, so they compare only between sites with like neighbours, and to about 0.03 electron. In our tests an imbalance of under 0.2 electron followed the gradient poorly.", "At Ti1, Ti2 and C, a coarser mesh of k-points may change the gradient by up to a quarter, or by 0.04 × 10²¹ V/m² where it is small.", "Where the asymmetry is near 1, Vzz's sign and axis say little."]}, "run_times": {"this_property": ["r²SCAN single point with electric field gradients, 2 runs (30 atoms): 7 s (192 k-points) and 16 s (400 k-points) on 16 vCPUs (AMD EPYC).", "r²SCAN single point (30 atoms, 400 k-points): 26 s on 16 vCPUs (AMD EPYC).", "Together these used 13 vCPU-minutes."]}}